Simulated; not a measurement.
{"formula": "BiCu2Br6", "space_group": "C2/m", "property": "relaxed structure and formation energy", "method": {"name": "r²SCAN+rVV10", "program": "dft", "known_error": "On layered crystals in our tests, it missed measured formation enthalpies by 0.08 eV per atom and volumes by 1.9% on average. Its competing phases and elements may have used any of our builds. Put on one zero, their energies agreed within 0.13 meV per atom in nine of ten, but about one magnetic run in fifty ended in another state."}, "notes": ["The values with spin–orbit coupling rest on a further run, with no atom moved and the spins started along c. All the others leave it out. In our tests on four compounds of Pb, formation energies lay 0.12 eV per atom below measured enthalpies on average without the coupling, and 0.03 below with it.", "The hull is built from a list of measured and predicted phases of these elements, in the same method. Most of those were relaxed by a learned potential and then loosely by DFT, which in a few left the potential's cell as it was.", "In our tests the cohesive energies of 22 transition metals missed by 0.4 eV per atom on average, and a compound carries its elements' errors in proportion.", "Without spin–orbit coupling, which lowers free atoms of Tl, Pb, Bi and Po, the cohesive energy is too high.", "The states at the Fermi level are averaged over about 0.1 eV.", "A label such as Br1 counts that element's sites, in the structure's order.", "Our list of phases has no other structure of this formula, so none was compared.", "r²SCAN binds monovalent Cu in halides too weakly against divalent Cu and the metal, by 0.3 to 0.5 eV for each Cu atom in our tests against measurement. So it makes the real CuCl, CuBr and CuI unstable, and halides with less Cu too stable.", "Without a U, r²SCAN+rVV10 can turn an insulating oxide or halide with moments into a metal.", "r²SCAN+rVV10 can give a metal moments that are too large, or that the real one lacks, and can choose the wrong order."], "caution": "Some of these results are doubtful; see the notes after them.", "structure": {"cell": {"a": 14.735, "b": 3.969, "c": 9.251, "beta": 97.67}, "sites": [["Bi", "2a", 0, 0, 0], ["Cu", "4i", 0.198, 0, 0.3892], ["Br", "4i", 0.0387, 0, 0.3118], ["Br", "4i", 0.2151, 0, 0.6578], ["Br", "4i", 0.3618, 0, 0.0226]], "relaxed_in": "r²SCAN+rVV10", "before_relaxation": {"source": "a calculated one from the Alexandria database", "space_group": "C2/m", "cell": {"a": 15.91, "b": 3.92, "c": 10.513, "beta": 102.83}, "sites": [["Bi", "2a", 0, 0, 0], ["Cu", "4i", 0.2027, 0, 0.3419], ["Br", "4i", 0.0517, 0, 0.2843], ["Br", "4i", 0.2112, 0, 0.644], ["Br", "4i", 0.3704, 0, 0.0185]]}}, "values": {"formation_energy_eV_per_atom": -0.545, "energy_above_hull_meV_per_atom": 44, "cohesive_energy_eV_per_atom": 2.73, "band_gap_eV": 0.0, "states_at_fermi_level_per_eV_per_atom": 0.46, "unenhanced_sommerfeld_coefficient_mJ_per_K2_per_mol_of_atoms": 1.07, "density_g_per_cm3": 5.05, "volume_Å3_per_atom": 29.79, "magnetic_order": "ferromagnetic", "kind_of_order_is_decided_in_this_method": false, "net_moment_μB_per_formula_unit": 1.0, "formation_energy_with_spin_orbit_eV_per_atom": -0.504, "band_gap_with_spin_orbit_eV": 0.0, "states_at_fermi_level_with_spin_orbit_per_eV_per_atom": 0.46, "dimensions_of_bonding": 2, "is_polar": false, "nearest_neighbours_Å": {"Cu–Br": 2.36, "Bi–Br": 2.87}, "neighbours": {"Bi": "6 Br at 2.87 Å [BiBr₆ octahedron]", "Cu": "4 Br (1 at 2.36, 2 at 2.43 and 1 at 2.46 Å) [CuBr₄ tetrahedron, angles 101 to 118°]", "Br1": "1 Cu at 2.36 Å and 1 Bi at 2.87 Å (Cu–Br–Bi 111°)", "Br2": "3 Cu (2 at 2.43 and 1 at 2.46 Å)", "Br3": "2 Bi at 2.87 Å (87° apart)"}, "shortest_distances_of_other_pairs_Å": {"Cu–Cu": 3.11, "Bi–Bi": 3.97}, "lowest_mixture_of_other_formulas": [{"formula": "BiBr3", "space_group": "C2/m", "share_of_atoms": 0.444, "formation_energy_eV_per_atom": -0.814, "structure_is_from": "the Materials Project"}, {"formula": "Cu3Br4", "space_group": "P-43m", "share_of_atoms": 0.389, "formation_energy_eV_per_atom": -0.405, "structure_is_from": "OQMD"}, {"formula": "CuBr2", "space_group": "C2/m", "share_of_atoms": 0.167, "formation_energy_eV_per_atom": -0.422, "structure_is_from": "the Materials Project"}], "energy_above_that_mixture_meV_per_atom": 44}, "notes_on_the_results": {"notes": ["DFT reaches this structure both by itself and after a learned potential has taken the relaxation's first steps. No distortion of lower symmetry was looked for, except any that an order of spins or orbitals brings, so the crystal may be unstable against one.", "The crystal's relaxation moved far from the starting structure.", "Through its 6 Br, Bi shares edges with 2 Bi, and corners with 2 Cu. Through its 4 Br, Cu shares edges with 2 Cu, and corners with 1 Bi and 2 Cu (Cu–Br–Cu 109°).", "The strongest bonds, judged by their lengths, form layers, and the shortest contact between those is Br–Br at 3.79 Å.", "The formation energy is relative to rhombohedral Bi, fcc Cu and solid Br₂.", "The magnetic order is undecided, since the lowest states are too close to rank with confidence."]}, "run_times": {"relaxation_and_ground_state": ["The learned potential PET-MAD, first guess at the structure, which DFT may not use (9 atoms): 16 s on 4 vCPUs (AMD EPYC).", "r²SCAN+rVV10 single point, 3 runs (9 atoms): from 13 s (108 k-points, light settings) to 21 s (36 k-points, spin-polarised) on 4 vCPUs (Intel Xeon), summing to 55 s.", "r²SCAN+rVV10 single point, 22 runs (spin-polarised, light settings): from 7 s (9 atoms, 108 k-points) to 38 s (36 atoms, 36 k-points) on 16 vCPUs, summing to 5.8 min.", "r²SCAN+rVV10 relaxation, 6 runs (spin-polarised): from 7 s (9 atoms, 60 k-points, 2 steps) to 48 s (18 atoms, 216 k-points, 2 steps) on 16 vCPUs, summing to 2.6 min.", "r²SCAN+rVV10 single point (9 atoms, 108 k-points, spin-polarised, light settings): 67 s on 16 vCPUs (Intel Xeon).", "r²SCAN+rVV10 single point with band energies, 2 runs (9 atoms, 432 k-points, spin-polarised): 31 s (bands at 232 k-points) and 62 s (bands at 55 k-points) on 16 vCPUs (Intel Xeon).", "r²SCAN+rVV10 single point with density of states (9 atoms, 80 k-points, 640-point k-mesh for the density of states, spin-polarised): 17 s on 16 vCPUs (Intel Xeon).", "r²SCAN+rVV10+SOC single point with density of states (9 atoms, 80 k-points, 640-point k-mesh for the density of states): 99 s on 16 vCPUs (Intel Xeon).", "Together these used 3.5 vCPU-hours."]}}